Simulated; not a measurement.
{"formula": "Bi2FePd3O8", "space_group": "P-1", "property": "orbital make-up of the electronic states", "method": {"name": "r²SCAN+U (U = 2.5 eV on Fe), with Löwdin's projections of the states", "program": "our DFT code", "known_error": "In our tests on eleven compounds of Cr to Ni, VASP's U, which acts on other orbitals than our DFT code's, gave the d states 1 to 9 points more of the valence edge, in one made the lowest empty state another band's, and moved the d states' centre up by up to 0.4 eV and the anion's p down by up to 0.6 in the five where those were compared, while another choice of orbitals often changes a share by 10 to 60% of itself."}, "notes": ["Our DFT code projects the states on free atoms' orbitals, made orthogonal by Löwdin's method, and our own script averages over energy, so counts and shares are approximate.", "A shell's centre is the mean energy of the middle 80% of its filled states, over all its element's atoms, and its marks are the means around their 10% and 90% points. Its count includes its share of the bonds, so a formally empty shell has one too.", "What a shell has below the lowest energy that is counted, as in the 2s bands of N, O and F, is left out, so its count can be short.", "Energies are from the Fermi level, and states are counted down to −12 eV, or −17 for Bi 6s. A shell may have gaps between its marks, so its centre is a mean and needn't be a level. Weight in a distant band can pull a mark far out, and the centre too.", "The U lowers the filled states of the shell that it acts on and raises the empty ones, so these figures depend on its size.", "Densities of states are of both spins, and are converged to about 5%, except beside narrow peaks and in dips. Those at the Fermi level are averaged over about 0.1 eV, so beside a steep edge they take in its tail.", "The rest of the states lies in shells that aren't named, such as most elements' outer s, or in no orbital, as between the atoms. Most metals' empty p shells aren't projected on, so their neighbours' counts and shares take in part of that weight.", "These states are calculated without spin–orbit coupling, which would split Bi 6p.", "The remaining notes are on the crystal's structure and ground state.", "r²SCAN+U can choose the wrong magnetic order, or give one to a crystal that really has none."], "caution": "The crystal's structure or ground state is in some doubt; see the notes after the results.", "structure": {"cell": {"a": 5.561, "b": 6.051, "c": 6.466, "alpha": 114.38, "beta": 96.94, "gamma": 110.21}, "sites": [["Bi", "2i", 0.3568, 0.745, 0.6522], ["Fe", "1a", 0, 0, 0], ["Pd", "1b", 0, 0, 0.5], ["Pd", "1c", 0, 0.5, 0], ["Pd", "1e", 0.5, 0.5, 0], ["O", "2i", 0.0214, 0.3681, 0.2427], ["O", "2i", 0.1434, 0.8939, 0.2278], ["O", "2i", 0.3383, 0.3578, 0.6477], ["O", "2i", 0.3764, 0.1495, 0.9935]], "relaxed_in": "r²SCAN+U (U = 2.5 eV on Fe)", "starting_structure": "a guess, made by putting other elements into another crystal's structure, and relaxing or resizing it with learned potentials"}, "values": {"filled_shells": {"Bi 6s": {"electrons_per_atom": 1.8, "centre_eV": -9.03, "lower_mark_eV": -10.6, "upper_mark_eV": -2.0}, "Bi 6p": {"electrons_per_atom": 1.4, "centre_eV": -4.17, "lower_mark_eV": -6.5, "upper_mark_eV": -1.3}, "Fe 3d": {"electrons_per_atom": 5.7, "centre_eV": -6.35, "lower_mark_eV": -7.6, "upper_mark_eV": -2.4}, "Pd 4d": {"electrons_per_atom": 8.4, "centre_eV": -2.87, "lower_mark_eV": -5.9, "upper_mark_eV": -0.8}, "O 2p": {"electrons_per_atom": 5.0, "centre_eV": -3.73, "lower_mark_eV": -6.5, "upper_mark_eV": -1.1}}, "states_at_the_fermi_level_per_eV_per_atom": 0.22, "mean_states_per_eV_per_atom_in_ranges_from_the_fermi_level": {"−1.5 to 0 eV": 0.69, "−0.3 to 0 eV": 0.36, "0 to 0.3 eV": 0.12, "0 to 1.5 eV": 0.067}, "shares_at_the_fermi_level_percent": {"O 2p": 45, "Pd 4d": 43, "Fe 3d": 4, "Bi 6s": 3, "Bi 6p": 2, "the rest": 4}, "states_at_the_fermi_level_per_eV_per_atom_of_its_element": {"Bi 6s": 0.038, "Bi 6p": 0.023, "Fe 3d": 0.11, "Pd 4d": 0.43, "O 2p": 0.17}}, "ground_state": {"method": "r²SCAN+U", "program": "our DFT code", "energy_above_hull_meV_per_atom": 0, "magnetic_order": "ferromagnetic", "kind_of_order_is_decided_in_this_method": false}, "notes_on_the_results": {"notes": ["Within 1.5 eV of the Fermi level the density of states, per eV and atom and averaged over about 0.1 eV, is highest (1.10) at the lower end of that range. Unaveraged, it is under 0.002, as in a gap or a very light band, from about +0.67 to +1.12 eV.", "The remaining notes are on the crystal's structure and ground state.", "The magnetic order is undecided, since the lowest states are too close to rank with confidence.", "The electrons with a U may settle in several states, and this is the lowest that a search found in this cell.", "The ground state's Fermi level lies about 0.7 eV below a gap of about 0.4 eV, with 1 hole between them for every 14 atoms.", "The crystal comes out as a metal with its U, which suits insulators: a U favours moments, and an order of charges or orbitals that would open a gap can be missed."]}, "run_times": {"this_property": ["Our DFT code, r²SCAN+U single point with density of states (14 atoms, 7×7×7 k-mesh, 2,028-point k-mesh for the density of states, spin-polarised): 4.0 min on 16 vCPUs (AMD EPYC)."]}}